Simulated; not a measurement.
{"reaction": "ReO3(OiPr) → ReO3(OH) + propene", "what": "Loss of an alkene from OiPr in isopropoxotrioxorhenium, in the gas", "ligands": {"OiPr": "isopropoxo", "OH": "hydroxo"}, "about": "Each species is calculated as one uncharged molecule in vacuum, in its lowest form found, whatever its form in a real solid, liquid or vapour. Molecules are chosen to fill series, and some have never been made.", "method": {"program": "The DFT code, in Gaussian basis sets, with all electrons and scalar relativity (X2C).", "structures": "Shapes, conformers and spins were searched with the learned potential OrbMol-v2. The lowest few of each spin were then relaxed in PBE0-D3(BJ), which also gave the harmonic vibrations. That used x2c-TZVPPall on C and H, and the energies' basis on other atoms.", "energies": "Single points on those structures, each with a search for lower electronic states, in x2c-TZVPPall (quadruple zeta from K on) with added diffuse functions, and with no counterpoise correction. Open shells are unrestricted, and so is a singlet where that lowers it. Each species has the spin that is lowest in ωB97M-V, which is the main method. ωB97M(2) is a double hybrid.", "CCSD(T)": "On restricted Hartree–Fock orbitals, in x2c-TZVPPall, plus MP2's change on going to x2c-QZVPPall with added diffuse functions. Hf to Hg instead have cc-pwCVTZ-PP and cc-pwCVQZ-PP, with core potentials. The valence is correlated, with any shells just under it, and the rest is frozen. It isn't extrapolated to a complete basis.", "thermal_terms": "An ideal gas at 1 bar, of rigid rotors with PBE0-D3(BJ)'s unscaled harmonic vibrations. The entropy of modes under about 100 cm⁻¹ is damped by Grimme's formula. Only one conformer counts, so entropies and free energies of floppy molecules are rough. All the methods share these terms, and the spin–orbit shift.", "charges_and_bond_orders": "Intrinsic charges and spin populations come from the DFT code's own form of intrinsic atomic orbitals, and bond orders are Wiberg–Mayer indices in similar orbitals.", "spin_orbit_coupling": "Its shift is that of self-consistent two-component PBE0, in a triple-zeta basis with spin–orbit core potentials on heavy atoms. A light degenerate radical has its first-order lowering instead, and a free F, Cl or Br atom has its hydride's shift plus that lowering (an atom's from the DFT code's built-in PBE atom)."}, "check_against_measurements": "This kind of step is unchecked, as the check had no such case. On 16 measured enthalpies of reductive elimination (of H2, CH4, SiH4 or a halogen, mostly from groups 13 and 14), ωB97M-V is off by a mean of 11 kJ/mol (3.7%), and passes the marks that were set beforehand.", "check_of_the_search": "Of 139 random reactions that were searched again, with 2.5 times the effort and other random starts, 0 of 263 species and 2 of 32 saddles came out over 4 kJ/mol lower. The largest fall in a barrier was 41 kJ/mol (13%). The reaction enthalpies moved by a mean of 0.1 kJ/mol (0.04%). That leaves out 1 whose repeat hadn't ended.", "products_less_reactants": {"enthalpy_at_298_K_kJ_per_mol": {"ωB97M-V": 81.9, "PBE0-D3(BJ)": 92.1, "r²SCAN-D4": 88.6, "ωB97M(2)": 88.0, "CCSD(T)": 82.6}, "agreement": "The 5 values agree on its sign. They span 10 kJ/mol, or 12% of ωB97M-V's.", "its_parts_kJ_per_mol": {"ωB97M-V electronic energy": 93.7, "spin–orbit shift": 0.1, "PBE0-D3(BJ) zero-point energy": -14.6, "heating to 298 K": 2.8}, "PBE0-D3(BJ)_entropy_at_298_K_J_per_mol_K": 179, "ωB97M-V_Gibbs_energy_at_1_bar_kJ_per_mol": {"298 K": 29, "500 K": -10, "700 K": -49}, "D3(BJ)_dispersion's_part_of_PBE0's_value_kJ_per_mol": 14.1}, "barrier": {"path": "One step, in the reactant's spin, in which a hydrogen moves from the alkyl group's second carbon to the ligand's donor atom, whose bond to that group breaks. No other mechanism was searched, and one may be faster.", "search": "It's the lowest found in 16 tries with the learned potential OrbMol-v2, refined in PBE0-D3(BJ). Only the potential's own saddle, which lies close by, was followed downhill to both sides.", "check_against_measurements": "This kind of step is unchecked, as the check had no such case. A check on 9 measured activation energies (of β-hydride elimination from alkyls of B, Al and Ga, and of the decay of SiH4, Si2H6 and GeH4) missed its marks, as only 5 gave a saddle in PBE0. With ωB97M-V added for such saddles, 9 of the same cases give one, and ωB97M-V is off by a mean of 10 kJ/mol (6.3%), and most on Si2H6, whose saddle lies under its products. Its changes between like molecules are 83% off, and too few are clear for a verdict.", "from_the_separate_reactants_to_the_saddle_without_tunnelling": {"enthalpy_at_298_K_kJ_per_mol": {"ωB97M-V": 179.5, "PBE0-D3(BJ)": 178.2, "r²SCAN-D4": 167.0, "ωB97M(2)": 185.1, "CCSD(T)": 189.2}, "agreement": "The 5 values agree on its sign. They span 22 kJ/mol, or 12% of ωB97M-V's.", "its_parts_kJ_per_mol": {"ωB97M-V electronic energy": 196.4, "spin–orbit shift": -0.1, "PBE0-D3(BJ) zero-point energy": -18.0, "heating to 298 K": 1.2}, "PBE0-D3(BJ)_entropy_at_298_K_J_per_mol_K": 10, "ωB97M-V_Gibbs_energy_at_1_bar_kJ_per_mol": {"298 K": 176, "500 K": 174, "700 K": 173}, "D3(BJ)_dispersion's_part_of_PBE0's_value_kJ_per_mol": 0.6}, "saddle_in_PBE0-D3(BJ)": {"imaginary_wavenumber_cm⁻¹": 658, "breaking": [{"bond": "C–H", "length_Å": 1.182, "order": 0.6}, {"bond": "O–C", "length_Å": 2.461, "order": 0.1}], "forming": [{"bond": "O–H", "length_Å": 1.683, "order": 0.12}], "moving_hydrogen's_intrinsic_charge_e": 0.33, "centre's_intrinsic_charge_e": 2.08, "atoms_Å": "Re 0.000 0.000 0.000; O -1.083 1.275 -0.312; O 0.834 0.264 1.484; O 1.123 -0.159 -1.271; C 0.819 -3.576 1.697; C -0.003 -2.529 2.284; C -1.345 -2.688 2.652; O -0.870 -1.517 0.214; H 1.461 -3.187 0.908; H 1.489 -3.892 2.513; H 0.248 -4.441 1.365; H 0.459 -1.546 2.419; H -1.757 -3.692 2.675; H -1.548 -2.223 1.584; H -1.764 -1.967 3.346"}}, "rates": {"method": "Transition-state theory for this one path, with no tunnelling or recrossing. It's capped where the step or its reverse would outrun the collisions of hard spheres 5 Å across. It's the forward rate alone, in the high-pressure limit, so a small molecule at a reactor's pressure can be far slower, and a surface far faster. The rates aren't checked against measurements, and an error of 10 kJ/mol changes one 8-fold at 300 °C. The methods share their entropies, whose error can be tenfold too, and isn't in the spread.", "200 °C": {"log10_of_the_rate_per_s": {"ωB97M-V": -6.3, "PBE0-D3(BJ)": -6.2, "r²SCAN-D4": -4.9, "ωB97M(2)": -6.9, "CCSD(T)": -7.4}, "spread_across_methods_in_powers_of_ten": 2.5, "in_ωB97M-V": {"set_by": "the saddle", "ΔH_kJ_per_mol": 180, "log10_of_the_prefactor_of_exp(−ΔH/RT)_per_s": 13.6}}, "300 °C": {"log10_of_the_rate_per_s": {"ωB97M-V": -2.8, "PBE0-D3(BJ)": -2.6, "r²SCAN-D4": -1.6, "ωB97M(2)": -3.3, "CCSD(T)": -3.6}, "spread_across_methods_in_powers_of_ten": 2.0, "in_ωB97M-V": {"set_by": "the saddle", "ΔH_kJ_per_mol": 180, "log10_of_the_prefactor_of_exp(−ΔH/RT)_per_s": 13.7}}, "400 °C": {"log10_of_the_rate_per_s": {"ωB97M-V": -0.3, "PBE0-D3(BJ)": -0.2, "r²SCAN-D4": 0.7, "ωB97M(2)": -0.7, "CCSD(T)": -1.0}, "spread_across_methods_in_powers_of_ten": 1.7, "in_ωB97M-V": {"set_by": "the saddle", "ΔH_kJ_per_mol": 180, "log10_of_the_prefactor_of_exp(−ΔH/RT)_per_s": 13.7}}}, "species": [{"species": "ReO3(OiPr)", "name": "isopropoxotrioxorhenium", "formula": "C3H7O4Re", "spin": "singlet", "starts_relaxed": {"by the learned potential": 24, "by DFT, until clearly higher": 3}, "in_PBE0-D3(BJ)": {"bonds_to_the_centre": [{"ligand": "O", "count": 3, "distances_Å": {"Re–O": 1.691}, "bond_order": 1.59, "relaxed_force_constant_N_per_m": 916, "ligand's_intrinsic_charge_e": -0.59}, {"ligand": "OiPr", "count": 1, "distances_Å": {"Re–O": 1.832}, "bond_order": 0.86, "relaxed_force_constant_N_per_m": 484, "ligand's_intrinsic_charge_e": -0.27}], "angles_degrees": {"O–Re–O": [108, 109, 110]}, "centre's_charge_e": {"intrinsic": 2.09, "Bader": 2.94}, "dipole_moment_D": 4.86, "highest_filled_level_eV": -9.34, "orbital_gap_eV": 6.86, "zero_point_energy_kJ_per_mol": 285.0, "entropy_at_298_K_J_per_mol_K": 416, "strongest_harmonic_infrared_bands_[cm⁻¹,km/mol]": [[871, 45], [981, 230], [1020, 390], [1066, 47], [1134, 148]], "atoms_Å": "Re 0.000 0.000 0.000; O 0.341 1.460 -0.783; O 0.385 -1.308 -1.004; O -1.646 -0.079 0.388; C 2.458 -1.964 1.816; C 1.343 -1.149 2.424; C 0.108 -1.958 2.746; O 1.013 -0.064 1.525; H 3.322 -1.337 1.597; H 2.765 -2.744 2.515; H 2.127 -2.444 0.893; H 1.696 -0.635 3.321; H 0.345 -2.703 3.506; H -0.253 -2.488 1.860; H -0.692 -1.322 3.124"}}, {"species": "ReO3(OH)", "name": "hydroxotrioxorhenium", "formula": "HO4Re", "spin": "singlet", "starts_relaxed": {"by the learned potential": 24, "by DFT, until clearly higher": 3}, "in_PBE0-D3(BJ)": {"bonds_to_the_centre": [{"ligand": "O", "count": 3, "distances_Å": {"Re–O": 1.689}, "bond_order": 1.6, "relaxed_force_constant_N_per_m": 931, "ligand's_intrinsic_charge_e": -0.59}, {"ligand": "OH", "count": 1, "distances_Å": {"Re–O": 1.857}, "bond_order": 0.82, "relaxed_force_constant_N_per_m": 467, "ligand's_intrinsic_charge_e": -0.34}], "angles_degrees": {"O–Re–O": [107, 109, 110]}, "centre's_charge_e": {"intrinsic": 2.11, "Bader": 2.95}, "dipole_moment_D": 3.23, "highest_filled_level_eV": -9.75, "orbital_gap_eV": 6.86, "zero_point_energy_kJ_per_mol": 61.0, "entropy_at_298_K_J_per_mol_K": 331, "strongest_harmonic_infrared_bands_[cm⁻¹,km/mol]": [[144, 123], [705, 226], [1030, 373], [1078, 24], [3872, 237]], "atoms_Å": "Re 0.000 0.000 0.000; O -0.321 -1.329 -0.992; O -1.431 0.871 0.212; O 0.587 -0.521 1.494; O 1.309 1.077 -0.760; H 1.178 1.482 -1.623"}}, {"species": "propene", "name": "propene", "formula": "C3H6", "smiles": "C=CC", "spin": "singlet"}], "run_times": ["search over shapes, conformers and spins, with the learned potential OrbMol-v2, 3 runs (6 to 15 atoms): 18 to 74 s each on 4 vCPUs (AMD EPYC).", "PBE0-D3(BJ) relaxations and vibrations, in the DFT code (15 atoms): 344 s on 8 vCPUs (AMD EPYC).", "single points in four functionals, with PBE0's charges and bond orders, in the DFT code, 2 runs (15 atoms): 86 to 147 s each on 8 vCPUs (AMD EPYC).", "PBE0-D3(BJ) relaxations and vibrations, in the DFT code, 2 runs (6 to 9 atoms): 12 to 390 s each on 4 vCPUs (AMD EPYC).", "single points in four functionals, with PBE0's charges and bond orders, in the DFT code, 2 runs (6 to 9 atoms): 27 to 70 s each on 4 vCPUs (AMD EPYC).", "PBE0 single points without and with spin–orbit coupling, in the DFT code, 2 runs (15 atoms): 12 to 19 s each on 8 vCPUs (AMD EPYC).", "CCSD(T) in a triple-zeta basis, and MP2 in a quadruple-zeta one, in the DFT code, 2 runs (15 atoms): 410 to 530 s each on 16 vCPUs (AMD EPYC).", "PBE0 single points without and with spin–orbit coupling, in the DFT code, 2 runs (6 to 9 atoms): 4 to 10 s each on 4 vCPUs (AMD EPYC).", "CCSD(T) in a triple-zeta basis, and MP2 in a quadruple-zeta one, in the DFT code, 2 runs (6 to 9 atoms): 7 to 52 s each on 8 vCPUs (AMD EPYC).", "search for the saddle point, with the learned potential OrbMol-v2 (15 atoms): 280 s on 4 vCPUs (AMD EPYC).", "PBE0-D3(BJ) saddle search and vibrations, in the DFT code (15 atoms): 215 s on 8 vCPUs (AMD EPYC)."]}